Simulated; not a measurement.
{"formula": "TaNi2", "space_group": "I4/mmm", "property": "phonon spectrum", "method": {"name": "harmonic phonons by finite displacements in r²SCAN", "program": "Our DFT code for the forces and phonopy 4.13 for the interpolation, with our own scripts for the force constants and sums", "known_error": "In our tests of r²SCAN, 11 of 136 crystals with a measured structure had an imaginary mode, and in 7 crystals whose lowest mode was at 20i to 73i cm⁻¹, VASP's lay within 9 cm⁻¹ of it."}, "notes": ["The force constants are from frozen waves at 10 distinct wavevectors, on a superlattice that is at least 8 Å across. The softest waves were calculated again with more k-points.", "The electrons are smeared by 0.15 eV, which weakens any anomaly that comes from the Fermi surface.", "The zone's boundary is listed only where a wave doubles the cell.", "In a metal an imaginary mode can depend on the functional: in our test on a compound without moments, one of about 70i cm⁻¹ in r²SCAN was a real 75 in PBEsol.", "The k-points can move a metal's low modes far: in our tests a denser mesh raised one by half in one metal, and made a large imaginary one real in another.", "The dispersion's lines are in the reciprocal axes of the conventional cell, and run from Γ up to the wave that doubles the primitive cell. A point with * is interpolated, which is least sure for the lowest branches, and can make a real mode imaginary. On a superlattice under 10 Å across, a low mode with * can be off by half or more, as one was in our test of HfVGe.", "A negative frequency is an imaginary one.", "Wavevectors q are in the reciprocal axes of the conventional cell.", "The values leave out spin–orbit coupling."], "caution": "Some of these results are doubtful; see the notes after them.", "structure": {"cell": {"a": 3.145, "c": 7.826}, "sites": [["Ta", "2a", 0, 0, 0], ["Ni", "4e", 0, 0, 0.3336]], "relaxed_in": "r²SCAN", "starting_structure": "a measured one from the Crystallography Open Database"}, "values": {"has_imaginary_modes": true, "most_imaginary_frequency_cm-1": -10, "most_imaginary_at": "q = (1/2, 1/2, 0)", "highest_frequency_cm-1": 270, "optical_frequencies_at_gamma_cm-1": [175, 175, 205, 205, 214, 258], "frequencies_at_zone_boundary_cm-1": {"q = (1/2, 1/2, 0)": [-10, 103, 124, 140, 186, 190, 195, 208, 243], "q = (0, 0, 1)": [91, 91, 141, 141, 161, 203, 203, 218, 248], "q = (1/2, 0, 1/2)": [99, 112, 149, 155, 155, 172, 191, 234, 256]}, "dispersion_cm-1": {"(ζ, 0, 0)": {"ζ = 0": [0, 0, 0, 175, 175, 205, 205, 214, 258], "ζ = 1/4*": [70, 85, 119, 163, 169, 177, 186, 223, 265], "ζ = 1/2": [101, 112, 145, 157, 164, 170, 185, 215, 270], "ζ = 3/4*": [95, 117, 136, 147, 171, 194, 194, 211, 259], "ζ = 1": [91, 91, 141, 141, 161, 203, 203, 218, 248]}, "(ζ, ζ, 0)": {"ζ = 0": [0, 0, 0, 175, 175, 205, 205, 214, 258], "ζ = 1/8*": [26, 49, 104, 174, 174, 176, 202, 220, 261], "ζ = 1/4": [36, 88, 128, 155, 179, 184, 196, 214, 261], "ζ = 3/8*": [23, 96, 120, 147, 184, 192, 202, 206, 250], "ζ = 1/2": [-10, 103, 124, 140, 186, 190, 195, 208, 243]}, "(0, 0, ζ)": {"ζ = 0": [0, 0, 0, 175, 175, 205, 205, 214, 258], "ζ = 1/4*": [28, 28, 59, 171, 171, 204, 204, 219, 254], "ζ = 1/2": [55, 55, 111, 161, 161, 204, 204, 228, 247], "ζ = 3/4*": [79, 79, 147, 149, 149, 203, 203, 223, 246], "ζ = 1": [91, 91, 141, 141, 161, 203, 203, 218, 248]}}, "density_of_states": {"bin_width_cm-1": 20, "percent_of_modes": [0, 1, 2, 3, 9, 8, 8, 14, 17, 10, 11, 6, 8, 2], "percent_imaginary": "<0.1"}, "mean_frequency_cm-1": null, "zero_point_energy_meV_per_atom": null, "vibrational_entropy_J_per_K_mol_atoms": null, "isochoric_heat_capacity_J_per_K_mol_atoms": null}, "ground_state": {"method": "r²SCAN", "program": "our DFT code", "energy_above_hull_meV_per_atom": 4, "magnetic_order": "none"}, "notes_on_the_results": {"notes": ["There are imaginary modes at 1 of the 10 wavevectors that were calculated. The lowest calculated mode is 10i cm⁻¹ at q = (1/2, 1/2, 0). It has 76% of its kinetic energy on Ni and 24% on Ta, and moves the atoms mostly perpendicular to c. Ni moves furthest. So the crystal, as calculated, would probably distort at 0 K, unless zero-point motion prevents it. Heat can make such a structure stable, which harmonic phonons can't show.", "The sums over the modes don't count as values, since they need every mode to be real. With every imaginary mode taken as a real one of the same size, the sums over the zone give a mean frequency of 165 cm⁻¹, a zero-point energy of 30.7 meV per atom, and at 298 K an entropy of 33.0 and a heat capacity of 23.6 J/(K·mol of atoms)."]}, "run_times": {"this_property": ["Our DFT code, r²SCAN single point, 2 runs (3 atoms): 11 s (4,096 k-points) and 20 s (9,408 k-points) on 4 vCPUs (AMD EPYC).", "Our DFT code, r²SCAN single point, 27 runs: from 25 s (3 atoms, 4,096 k-points) to 2.5 min (12 atoms, 1,024 k-points) on 16 vCPUs (AMD EPYC), summing to 37 min.", "phonopy, phonon spectrum and thermal properties from given force constants (3 atoms): 2 s on 4 vCPUs (AMD EPYC).", "phonopy, phonon density of states from given force constants (3 atoms): 2 s on 4 vCPUs (AMD EPYC).", "phonopy, phonon dispersion from given force constants (3 atoms): 2 s on 4 vCPUs (AMD EPYC).", "Together these used 10 vCPU-hours."]}}